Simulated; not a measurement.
{"formula": "Sc2CrFe3", "space_group": "P6_3/mmc", "property": "pair of antisites", "of": {"defect": "Cr and Fe on each other's sites", "charge": 0}, "method": {"name": "r²SCAN supercell, relaxed in a fixed cell", "program": "dft", "known_error": "It wasn't checked against measurement; in our tests larger cells changed it by up to 0.52 eV, and may change it by more where the two atoms aren't neighbours or leave their sites."}, "notes": ["Two nearby atoms of unlike elements, from among Cr, Fe and Sc, were exchanged in a ferrimagnetic supercell of 48 atoms that repeats every 9.6 Å, and all atoms were relaxed in the fixed cell.", "The remaining notes are on the crystal's structure and ground state.", "r²SCAN puts the magnetic metals Cr, Fe and Co too low in energy beside many of their compounds, so one that has been made can seem unstable, most of all where that element is among its competing phases.", "r²SCAN can give a metal moments that are too large, or that the real one lacks, and can choose the wrong order."], "caution": "Some of these results are doubtful; see the notes after them.", "structure": {"cell": {"a": 5.04, "c": 8.215}, "sites": [["Sc", "4f", "1/3", "2/3", 0.0647], ["Cr", "2a", 0, 0, 0], ["Fe", "6h", 0.8274, 0.6548, 0.25]], "relaxed_in": "r²SCAN", "starting_structure": "a calculated one from the Alexandria database"}, "values": {"energy_to_exchange_two_nearby_atoms_eV": -0.12}, "ground_state": {"method": "r²SCAN", "program": "dft", "energy_above_hull_meV_per_atom": 85, "magnetic_order": "ferrimagnetic"}, "notes_on_the_results": {"notes": ["The cheapest pair is Cr–Fe (2.55 Å), whose exchange takes −0.12 eV. Since that is below zero, the crystal is lower with some atoms exchanged than in this order.", "The mean distance to the atoms that were nearest to each site goes from 2.55 to 2.53 Å with Fe on Cr's site (1 Cr and 5 Fe) and from 2.53 to 2.55 Å with Cr on Fe's site (5 Fe and 1 Cr, which end at 2.46 to 2.66 Å).", "The exchanged atoms' moments: Fe +2.6 μB, against +2.4 on its own site; Cr −2.6 μB, against −2.7 on its own site. Each is counted in a sphere whose size follows the atom's shortest bond, so part of a change can come from that. It changes the crystal's net moment by −0.59 μB.", "A learned potential (PET-OMat) gave DFT its first guess, and found no other low minimum by pushing the atoms around this pair, leaving aside any in which it goes back. Further pairs were relaxed only with that potential, which puts Cr–Sc (2.96 Å) and Fe–Sc (2.94 Å) higher, though it can misrank them."]}, "run_times": {"this_property": ["The learned potential PET-OMat, relaxations of a supercell with an antisite pair (48 atoms, 3 defect positions): 23 s on 16 vCPUs (AMD EPYC).", "r²SCAN relaxation in a fixed cell, 2 runs (48 atoms, 3×3×3 k-mesh, spin-polarised): 3.9 min (4 steps) and 4.8 min (5 steps) on 16 vCPUs (Intel Xeon).", "r²SCAN single point, 4 runs (spin-polarised): from 50 s (12 atoms, 864 k-points) to 21 min (48 atoms, 6×6×6 k-mesh) on 16 vCPUs (Intel Xeon), summing to 30 min.", "r²SCAN single point (12 atoms, 108 k-points, spin-polarised): 24 s on 4 vCPUs (Intel Xeon).", "Together these used 10 vCPU-hours.", "Its runs, timed or not, include those on the perfect crystal."]}}